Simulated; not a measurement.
{"formula": "ZrCuAl", "space_group": "P-62m", "property": "electric field gradients and quadrupole couplings", "method": {"name": "r²SCAN", "program": "dft", "known_error": "In our tests on 74 crystals, 83 quadrupole couplings of various elements lay typically 10% from the measured ones, and within 25% four times in five, though small ones can be far off."}, "notes": ["The gradients are for atoms at rest. Vzz is the tensor's principal value of largest size. A coupling is the size of eQVzz/h, for the isotope's tabulated quadrupole moment Q (Stone, IAEA, INDC(NDS)-0833, 2021). A site's number counts its element's sites in the structure's order."], "caution": "Some of these results are doubtful; see the notes after them.", "values": {"sites": {"Zr": {"Vzz_1e21_V_per_m2": -8.49, "asymmetry": 0.61, "isotope": "91Zr", "quadrupole_coupling_size_MHz": 36.1, "highest_NQR_line_MHz": 10.2}, "Cu1": {"Vzz_1e21_V_per_m2": -2.0, "asymmetry": 0.0, "Vzz_axis": "along c", "isotope": "63Cu", "quadrupole_coupling_size_MHz": 10.7, "highest_NQR_line_MHz": 5.33}, "Cu2": {"Vzz_1e21_V_per_m2": -4.2, "asymmetry": 0.0, "Vzz_axis": "along c", "isotope": "63Cu", "quadrupole_coupling_size_MHz": 22.3, "highest_NQR_line_MHz": 11.2}, "Al": {"Vzz_1e21_V_per_m2": -0.94, "asymmetry": 0.34, "isotope": "27Al", "quadrupole_coupling_size_MHz": 3.32, "highest_NQR_line_MHz": 0.973}}}, "structure": {"cell": {"a": 6.579, "c": 3.962}, "sites": [["Zr", "3f", 0.4163, 0, 0], ["Cu", "1a", 0, 0, 0], ["Cu", "2d", "1/3", "2/3", 0.5], ["Al", "3g", 0.7541, 0, 0.5]], "relaxed_in": "r²SCAN", "starting_structure": "a calculated one from the Alexandria database"}, "ground_state": {"method": "r²SCAN", "program": "dft", "energy_above_hull_meV_per_atom": 0, "magnetic_order": "none"}, "notes_on_the_results": {"notes": ["By Löwdin's projections, Cu1's d orbitals hold 9.65 electrons, and dxy + dx²−y² − (dxz + dyz)/2 − dz² is −0.01, with z along the axis of Vzz; Cu2's d orbitals hold 9.62 electrons, and dxy + dx²−y² − (dxz + dyz)/2 − dz² is −0.01, with z along the axis of Vzz. These counts move charge from anions to cations, so they compare only between sites with like neighbours, and to about 0.03 electron. A positive imbalance makes Vzz more positive, but uneven p orbitals, which aren't counted, often outweigh it.", "At Zr and Al, a coarser mesh of k-points may change the gradient by up to a quarter, or by 0.04 × 10²¹ V/m² where it is small."]}, "run_times": {"this_property": ["r²SCAN single point with electric field gradients (9 atoms, 3,549 k-points): 21 s on 16 vCPUs (AMD EPYC).", "r²SCAN single point with electric field gradients (9 atoms, 1,600 k-points): 35 s on 4 vCPUs (AMD EPYC).", "r²SCAN single point (9 atoms, 832 k-points): 26 s on 4 vCPUs (AMD EPYC).", "Together these used 9.7 vCPU-minutes."]}}